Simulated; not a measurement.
{"formula": "IrPdSi2", "space_group": "Pmc2_1", "property": "plasma frequency and Fermi velocity", "method": {"name": "r²SCAN", "program": "The DFT code and BoltzTraP2 26.3.1", "known_error": "In our tests on 28 metals, its plasma frequencies missed the measured ones by 13% in the median and were mostly too high, most of all in the magnets Fe and FeSn, at 1.7 and 2.6 times the measured."}, "notes": ["BoltzTraP2 interpolated the bands from 295 irreducible k-points. The sums over the Fermi surface are at 300 K, without spin–orbit coupling. The plasma frequency is Drude's, unscreened. All electrons are taken to have one mean free path λ, which isn't calculated. Correlations that make electrons heavier are left out."], "structure": {"cell": {"a": 3.476, "b": 6.106, "c": 5.468}, "sites": [["Ir", "2a", 0, 0.0511, 0], ["Pd", "2b", 0.5, 0.4475, -0.0009], ["Si", "2a", 0, 0.3164, 0.3233], ["Si", "2b", 0.5, 0.1648, 0.6825]], "relaxed_in": "r²SCAN", "starting_structure": "a calculated one from the Open Quantum Materials Database"}, "values": {"plasma_frequency_eV": 3.81, "rms_fermi_velocity_1e5_m_per_s": 6.39, "resistivity_times_mean_free_path_1e-16_ohm_m2": 23.3, "lowest_plasma_frequency_eV": 2.4, "highest_plasma_frequency_eV": 5.11, "resistivity_times_mean_free_path_along_best_axis_1e-16_ohm_m2": 13.8, "resistivity_times_mean_free_path_along_worst_axis_1e-16_ohm_m2": 52.7}, "ground_state": {"method": "r²SCAN", "program": "dft", "energy_above_hull_meV_per_atom": 21, "magnetic_order": "none"}, "notes_on_the_results": {"notes": ["The plasma frequency is 5.11 eV along a, 3.40 along c and 2.40 along b, with a root mean square of 3.81. On their own k-mesh, these sums have 0.20 states per eV and atom at the Fermi level.", "The resistivity times λ is 13.8 × 10⁻¹⁶ Ω m² along a, 26.8 along c and 52.7 along b, with a harmonic mean of 23.3."]}, "run_times": {"this_property": ["r²SCAN single point with band energies (8 atoms, 400 k-points, bands at 120 k-points): 25 s on 4 vCPUs (AMD EPYC).", "r²SCAN single point with band energies, 2 runs (8 atoms, 400 k-points): 10 s (bands at 295 k-points) and 15 s (bands at 320 k-points) on 16 vCPUs (AMD EPYC).", "BoltzTraP2, band interpolation and Boltzmann transport, 2 runs (8 atoms, 3 bands): 3 s (120 irreducible k-points) and 4 s (295 irreducible k-points) on 4 vCPUs (AMD EPYC).", "Together these used 8.8 vCPU-minutes."]}}